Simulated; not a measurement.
{"formula": "KClF6", "space_group": "R-3", "property": "refractive index and optical absorption", "method": {"name": "r²SCAN by independent particles, moved to HSE06's gap, without excitons, local fields, phonons or spin–orbit coupling", "program": "dft", "known_error": "In our tests on 54 crystals with direct gaps over 1.2 eV, it missed the refractive index measured below the gap by 3% on average, while Abbe numbers were about a quarter too high, and absorption near the edge was often only half the measured."}, "notes": ["The onsets rest on HSE06's gap, which is too narrow in such halides, and leave out excitons, which lower a real edge and so take back part of that error. In our tests on five, that gap lay from 1.5 eV under the measured edge of absorption to 0.3 above it.", "Coordinates of k are in the reciprocal axes of the conventional cell.", "The remaining notes are on the crystal's structure and ground state.", "The gap of a halide in r²SCAN is typically 25 to 35% too narrow, by our tests."], "values": {"refractive_index_at_long_wavelengths": 1.81, "electronic_permittivity": 3.27, "refractive_index_at_589_nm": 1.88, "refractive_index_at_589_nm_by_polarisation": {"across c": 1.87, "along c": 1.89}, "birefringence_at_long_wavelengths": 0.021, "birefringence_at_589_nm": 0.019, "abbe_number": 16, "onset_of_direct_absorption_at_1_per_μm_eV": 4.52, "onset_above_band_gap_eV": 0.03, "onset_of_direct_absorption_at_10_per_μm_eV": 4.52, "direct_absorption_at_589_nm_per_μm": 0, "efficiency_of_an_ideal_solar_cell_0.5_μm_thick_by_direct_absorption_percent": 0.0}, "structure": {"cell": {"a": 7.396, "c": 7.11}, "sites": [["K", "3a", 0, 0, 0], ["Cl", "3b", 0, 0, 0.5], ["F", "18f", 0.0651, 0.2205, 0.6488]], "relaxed_in": "r²SCAN", "starting_structure": "a calculated one from the Alexandria database"}, "ground_state": {"method": "r²SCAN", "program": "dft", "energy_above_hull_meV_per_atom": 0, "magnetic_order": "none"}, "notes_on_the_results": {"notes": ["Every transition is moved up by 0.91 eV, which makes the least direct gap 4.52 eV, as in HSE06. The band gap in HSE06 is 4.49 eV, and without phonons nothing is absorbed between the two.", "The transition across r²SCAN's least direct gap, at a point near k = (0, 0.06, 0.78), is allowed: its Kane energy 2|p|²/m is 1.62 eV, as a mean over polarisations (2.4 across c and 0.01 along c). That is summed over the 2 transitions within about 0.03 eV of the lowest.", "Up to 12 eV, the mean ε₂, smoothed by 0.1 eV, has peaks of 12 at 4.8 eV, 2.1 at 6.3 eV, 0.71 at 7.1 eV and 12 at 8.3 eV."]}, "run_times": {"this_property": ["HSE06 single point with band energies (8 atoms, 54 k-points, bands at 4 k-points): 9 s on 16 vCPUs (AMD EPYC).", "r²SCAN single point with independent-particle optics (8 atoms, 160 k-points, 54 bands, k·p interpolation between the k-points): 14 s on 4 vCPUs (AMD EPYC).", "r²SCAN single point with independent-particle optics (8 atoms, 160 k-points, 1 k-point for the optics, 15 empty bands): 6 s on 4 vCPUs (AMD EPYC).", "Together these used 3.7 vCPU-minutes."]}}